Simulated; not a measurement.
{"material": "amorphous Sn₇₈Ga₁₃Zn₉ oxide", "family": "amorphous oxide semiconductors", "design": {"base": "Sn", "second": "Zn", "second_percent": 9, "third": "Ga", "third_percent": 13, "fourth": null, "fourth_percent": 0}, "nominal_atomic_percent": {"Ga": 4.57, "O": 64.85, "Sn": 27.42, "Zn": 3.16}, "method": "One cell of this glass, which learned potentials quenched from the melt and DFT then relaxed. One cell's values scatter about the glass's. Springs kept the hot anions from pairing. So fast a quench leaves more disorder than a real glass has, and the composition may really crystallise or unmix. VASP then calculated the cells in r²SCAN+rVV10 at one k-point, without spin. A cell counts as relaxed if no force is over 0.15 eV/Å. A learned potential proposes how the ions follow a strain or a field, and directions in which it slides are pinned. That can leave one cell's modulus a fifth too high. The moduli are Voigt's averages, an upper bound. Neighbours are counted within 1.32 times the cation's usual distance to its three nearest anions, and their means are over the cations. The mean bond length averages each kind of bond's median. The formation energy is from the elements' crystals and molecules, whose runs had their own cutoff and k-meshes, with no correction. The electrons' responses are plain r²SCAN's. The spectrum is of independent electrons on a finer mesh, with the empty bands raised by HSE06's shift. Tauc's line is fitted where α is 30,000 to 200,000 per cm, and no gap is given where it ends well below the cells' lowest transitions. The index is at 633 nm, from ε∞ in a finite field, with that spectrum's dispersion.", "check_against_measurements": {"summary": "Against measurements on dense films and bulk glasses of oxides and oxynitrides, this method's mean error, and its root-mean-square error in a change, were: density 1% low and 5% (45 cases); Young's modulus 18% low and 21% (29 cases); index 1% high and 3% (34 cases); dielectric constant κ 3% low and 37% (76 cases); Tauc gap 13% low and 23% (31 cases, and 1 with no value). Over amorphous materials of all sorts, they were 1% high and 2% for 50 bond lengths, and 1% high and 13% for 53 coordination numbers. No formation energy or thermal conductivity was compared.", "properties": {"density": {"bar": "met", "least_change_taken_as_resolved": "12%"}, "Young's modulus": {"bar": "missed, with an error in a change of 21% (23% among films), against a bar of 11% and 64% for predicting no change", "least_change_taken_as_resolved": "26%"}, "refractive index": {"bar": "missed, with an error in a change of 4.1% among films, against a bar of 3.5% and 19% for predicting no change", "least_change_taken_as_resolved": "7%"}, "dielectric constant κ": {"bar": "missed, with an error in a change of 37% (45% among films), against a bar of 15% and 90% for predicting no change", "least_change_taken_as_resolved": "57%"}, "mean bond length": {"bar": "missed, with an error in a change of 2.7% among films, against a bar of 2% and 22% for predicting no change", "least_change_taken_as_resolved": "4%"}, "mean coordination number": {"bar": "missed, with an error in a change of 13% (15% among films), against a bar of 10% and 69% for predicting no change", "least_change_taken_as_resolved": "17%"}}}, "atoms_in_the_cell": {"Ga": 4, "O": 64, "Sn": 27, "Zn": 4}, "density_g_per_cm3": 6.346, "youngs_modulus_gpa": 138.043, "mean_coordination": 5.571, "mean_bond_length_angstrom": 2.04, "formation_energy_ev_per_atom": -1.754, "bulk_modulus_gpa": 123.769, "shear_modulus_gpa": 52.523, "failures": [], "structure_from_the_learned_potential": {"cubic_cell_side_angstrom": 10.778, "positions_angstrom": {"Ga": [[2.49, 3.373, 0.147], [0.105, 2.133, 5.089], [7.449, 9.283, 2.316], [0.958, 2.551, 8.085]], "O": [[8.297, 4.475, 1.657], [3.186, 9.763, 3.113], [0.435, 10.75, 2.042], [8.591, 4.746, 4.792], [3.138, 9.821, 7.924], [1.277, 8.286, 2.177], [2.448, 6.469, 0.743], [10.153, 5.944, 0.237], [4.722, 8.029, 1.016], [7.942, 4.899, 7.201], [10.558, 5.605, 8.106], [5.519, 9.497, 6.211], [2.41, 10.24, 0.211], [3.407, 4.712, 9.732], [6.462, 6.095, 4.091], [2.699, 3.023, 7.364], [4.731, 1.378, 7.772], [3.967, 6.997, 3.911], [4.368, 7.621, 9.192], [7.467, 0.641, 2.154], [3.124, 3.823, 1.865], [7.381, 1.274, 9.19], [6.42, 9.137, 8.479], [9.009, 7.833, 8.171], [6.117, 2.718, 0.933], [0.444, 4.385, 2.036], [3.047, 8.75, 5.64], [5.916, 9.127, 3.342], [8.576, 4.102, 9.918], [8.999, 9.679, 3.257], [9.293, 1.712, 4.249], [9.723, 1.913, 0.816], [7.408, 2.105, 6.719], [2.55, 6.819, 7.486], [1.088, 7.747, 9.557], [1.56, 6.073, 3.567], [4.303, 1.302, 2.807], [7.339, 7.367, 2.066], [0.816, 9.364, 4.644], [5.115, 10.544, 10.327], [5.513, 5.159, 1.723], [1.339, 2.051, 3.663], [1.729, 1.84, 0.927], [3.631, 3.619, 4.359], [5.875, 6.828, 6.77], [3.147, 0.598, 5.315], [8.176, 7.749, 5.179], [9.766, 10.297, 10.142], [9.992, 3.087, 7.462], [0.532, 3.937, 5.205], [7.06, 6.523, 10.168], [9.86, 6.926, 3.031], [5.709, 1.104, 5.223], [7.265, 9.557, 0.472], [0.861, 3.519, 9.902], [8.179, 10.167, 6.872], [6.318, 3.492, 4.116], [5.085, 3.913, 6.666], [1.452, 0.97, 8.993], [0.732, 1.213, 6.501], [0.248, 9.378, 7.272], [10.73, 6.88, 5.777], [6.21, 3.884, 9.178], [3.774, 2.244, 10.072]], "Sn": [[3.422, 0.352, 9.431], [8.215, 5.817, 3.12], [2.279, 7.988, 3.915], [4.387, 3.429, 8.553], [0.642, 6.461, 1.693], [1.838, 4.087, 3.521], [5.395, 7.081, 2.642], [9.924, 4.97, 6.315], [2.669, 6.542, 9.547], [4.035, 2.329, 5.844], [4.733, 10.32, 4.379], [0.537, 0.448, 10.77], [8.027, 3.113, 8.282], [10.078, 3.885, 0.465], [5.999, 8.312, 10.267], [0.441, 7.448, 7.699], [4.957, 3.282, 2.612], [6.783, 4.646, 0.221], [1.777, 10.27, 6.39], [6.479, 0.367, 7.354], [9.906, 8.333, 4.5], [6.682, 0.819, 0.268], [6.515, 5.004, 5.73], [9.452, 0.777, 2.503], [2.353, 0.735, 2.47], [4.213, 8.096, 7.189], [7.412, 8.225, 6.922]], "Zn": [[9.001, 6.394, 9.502], [9.442, 9.922, 8.37], [2.821, 8.524, 0.964], [7.446, 2.084, 4.75]]}}, "structure_relaxed_by_dft": {"cubic_cell_side_angstrom": 10.766, "positions_angstrom": {"Ga": [[2.498, 3.378, 0.15], [0.106, 2.131, 5.09], [7.463, 9.26, 2.29], [0.953, 2.555, 8.081]], "O": [[8.286, 4.459, 1.661], [3.183, 9.746, 3.121], [0.429, 10.734, 2.031], [8.598, 4.72, 4.778], [3.139, 9.817, 7.914], [1.273, 8.284, 2.181], [2.443, 6.443, 0.755], [10.137, 5.943, 0.242], [4.724, 8.011, 1.01], [7.926, 4.901, 7.186], [10.538, 5.598, 8.103], [5.476, 9.477, 6.165], [2.413, 10.23, 0.221], [3.413, 4.708, 9.723], [6.457, 6.09, 4.091], [2.696, 3.017, 7.361], [4.729, 1.368, 7.763], [3.983, 7.042, 3.93], [4.355, 7.623, 9.183], [7.461, 0.639, 2.143], [3.125, 3.816, 1.874], [7.379, 1.269, 9.167], [6.381, 9.137, 8.443], [8.979, 7.821, 8.156], [6.115, 2.712, 0.929], [0.439, 4.381, 2.047], [2.949, 8.68, 5.687], [5.926, 9.127, 3.31], [8.567, 4.099, 9.907], [8.996, 9.671, 3.252], [9.286, 1.723, 4.231], [9.708, 1.918, 0.815], [7.404, 2.107, 6.706], [2.542, 6.777, 7.499], [1.087, 7.749, 9.563], [1.58, 6.066, 3.567], [4.307, 1.286, 2.799], [7.347, 7.346, 2.052], [0.794, 9.404, 4.627], [5.114, 10.526, 10.329], [5.5, 5.155, 1.722], [1.348, 2.043, 3.667], [1.729, 1.842, 0.933], [3.625, 3.607, 4.363], [5.849, 6.813, 6.762], [3.151, 0.577, 5.31], [8.162, 7.725, 5.167], [9.747, 10.311, 10.121], [9.976, 3.083, 7.454], [0.545, 3.938, 5.21], [7.036, 6.508, 10.145], [9.856, 6.922, 3.041], [5.714, 1.112, 5.213], [7.282, 9.538, 0.441], [0.859, 3.522, 9.894], [8.162, 10.146, 6.833], [6.307, 3.496, 4.114], [5.074, 3.905, 6.662], [1.458, 0.97, 8.987], [0.738, 1.215, 6.506], [0.24, 9.359, 7.268], [10.723, 6.881, 5.77], [6.203, 3.872, 9.166], [3.777, 2.236, 10.063]], "Sn": [[3.425, 0.345, 9.426], [8.215, 5.807, 3.123], [2.264, 7.981, 3.924], [4.383, 3.421, 8.545], [0.637, 6.461, 1.697], [1.835, 4.084, 3.526], [5.397, 7.075, 2.643], [9.916, 4.973, 6.304], [2.668, 6.538, 9.552], [4.025, 2.316, 5.844], [4.752, 10.338, 4.331], [0.541, 0.451, 10.756], [8.019, 3.114, 8.268], [10.065, 3.885, 0.472], [5.994, 8.304, 10.244], [0.455, 7.433, 7.699], [4.957, 3.277, 2.611], [6.775, 4.637, 0.221], [1.766, 10.256, 6.386], [6.469, 0.366, 7.32], [9.893, 8.338, 4.506], [6.69, 0.817, 0.254], [6.492, 5.0, 5.727], [9.442, 0.778, 2.495], [2.344, 0.725, 2.469], [4.194, 8.085, 7.177], [7.391, 8.207, 6.908]], "Zn": [[8.986, 6.385, 9.491], [9.421, 9.903, 8.355], [2.836, 8.524, 0.982], [7.454, 2.101, 4.738]]}}, "run_times": ["melt and quench on the learned potential PET-MAD-S 1.6 (with VASP's single points, to correct its pressure), 6 runs (97 to 102 atoms): 2,303 to 4,771 s each on 16 vCPUs (AMD EPYC).", "r²SCAN+rVV10 relaxation in VASP, 6 runs (97 to 102 atoms): 520 to 1,183 s each on 16 vCPUs (AMD EPYC).", "r²SCAN response to a field in VASP, 4 runs (97 to 102 atoms): 1,339 to 2,144 s each on 16 vCPUs (AMD EPYC, Intel Xeon).", "r²SCAN+rVV10 force constants in VASP, 4 runs (97 to 102 atoms): 1,150 to 2,520 s each on 16 vCPUs (AMD EPYC, Intel Xeon).", "r²SCAN+rVV10 elastic constants in VASP, 6 runs (97 to 102 atoms): 2,428 to 2,992 s each on 16 vCPUs (AMD EPYC, Intel Xeon).", "HSE06 levels in VASP, 4 runs (97 to 102 atoms): 253 to 372 s each on 16 vCPUs (AMD EPYC).", "r²SCAN optical spectrum in VASP, 4 runs (97 to 102 atoms): 1,366 to 2,391 s each on 16 vCPUs (AMD EPYC, Intel Xeon)."]}